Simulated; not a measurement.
{"formula": "Ba5Pt2O9", "space_group": "P321", "property": "band gap", "method": {"name": "HSE06, without phonons or spin–orbit coupling, but for the values that name the coupling", "program": "dft", "known_error": "We have no test on such crystals, and in our tests on nine compounds of Pd, Pt or Ir without moments, none an oxide, fluoride or chloride, HSE06 missed the measured gap by 0.3 eV on average, either way."}, "notes": ["If this gap lies between the filled and the empty d levels of Pt, excitations within that shell can absorb light far below it.", "The change that spin–orbit coupling makes to the gap is from HSE06 made self-consistent with it."], "caution": "The crystal's structure or ground state is in some doubt; see the notes after the results.", "values": {"band_gap_eV": 3.68, "gap_type": "indirect", "valence_top_at": "Γ", "conduction_bottom_at": "M", "least_direct_gap_eV": 3.71, "least_direct_gap_at": "M", "band_gap_with_spin_orbit_eV": 3.56, "gap_type_with_spin_orbit": "direct, or nearly so", "least_direct_gap_with_spin_orbit_eV": 3.56}, "structure": {"cell": {"a": 10.189, "c": 8.925}, "sites": [["Ba", "1a", 0, 0, 0], ["Ba", "2d", "1/3", "2/3", 0.2466], ["Ba", "3e", 0.6339, 0, 0], ["Ba", "3f", 0.6698, 0, 0.5], ["Ba", "6g", 0.0314, 0.3346, 0.7361], ["Pt", "2c", 0, 0, 0.3458], ["Pt", "2d", "1/3", "2/3", 0.5912], ["Pt", "2d", "1/3", "2/3", 0.9001], ["O", "3f", 0.1484, 0, 0.5], ["O", "6g", 0.0069, 0.8329, 0.2215], ["O", "6g", 0.1719, 0.6497, 0.7458], ["O", "6g", 0.1755, 0.4897, 0.0251], ["O", "6g", 0.1764, 0.4939, 0.4663]], "relaxed_in": "r²SCAN", "starting_structure": "a calculated one from the Materials Project"}, "ground_state": {"method": "r²SCAN", "program": "dft", "energy_above_hull_meV_per_atom": 0, "band_gap_eV": 2.4, "band_gap_with_spin_orbit_eV": 2.28, "magnetic_order": "none"}, "notes_on_the_results": {"notes": ["The remaining notes are on the crystal's structure and ground state.", "The ground state's band edges weren't searched for again with spin–orbit coupling, so its gap with that may be too wide."]}, "run_times": {"this_property": ["HSE06 single point with band energies, 2 runs (48 atoms, bands at 1 k-point): 2.8 min (9 k-points) and 3.2 min (18 k-points) on 32 vCPUs (AMD EPYC).", "HSE06+SOC single point with band energies (48 atoms, 9 k-points, bands at 1 k-point): 31 min on 8 vCPUs (AMD EPYC).", "Together these used 7.3 vCPU-hours."]}}